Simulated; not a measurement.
{"formula": "Sc6PSe5", "space_group": "C2/m", "property": "relaxed structure and formation energy", "method": {"name": "r²SCAN", "program": "dft", "known_error": "On compounds other than oxides and halides in our tests, it missed measured formation enthalpies by 0.06 eV per atom and volumes by 1.6% on average. Its competing phases and elements may have used any of our builds. Put on one zero, their energies agreed within 0.13 meV per atom in nine of ten, but about one magnetic run in fifty ended in another state."}, "notes": ["A learned potential took the relaxation's first steps, and DFT finished it. No distortion of lower symmetry was looked for, except any that an order of spins or orbitals brings, so the crystal may be unstable against one.", "The hull is built from a list of measured and predicted phases of these elements, in the same method. Most of those were relaxed by a learned potential and then loosely by DFT, which in a few left the potential's cell as it was.", "In our tests the cohesive energies of 22 transition metals missed by 0.4 eV per atom on average, and a compound carries its elements' errors in proportion.", "The states at the Fermi level are averaged over about 0.1 eV.", "A label such as Sc1 counts that element's sites, in the structure's order.", "The formation energy is relative to hcp Sc (ferromagnetic in r²SCAN, unlike the real metal; the moments lower that metal by about 40 meV per Sc atom), black P (measured enthalpies usually start from red P or else from white P, which lies higher) and trigonal Se.", "Our list of phases has no other structure of this formula, so none was compared."], "structure": {"cell": {"a": 6.666, "b": 11.573, "c": 6.68, "beta": 109.43}, "sites": [["Sc", "4i", 0.229, 0, 0.7663], ["Sc", "8j", 0.2316, 0.1535, 0.2341], ["P", "2a", 0, 0, 0], ["Se", "2d", 0, 0.5, 0.5], ["Se", "4g", 0, 0.3336, 0], ["Se", "4h", 0, 0.1714, 0.5]], "relaxed_in": "r²SCAN", "before_relaxation": {"source": "a calculated one from the Alexandria database", "space_group": "C2/m", "cell": {"a": 6.679, "b": 11.593, "c": 6.695, "beta": 109.35}, "sites": [["Sc", "4i", 0.2297, 0, 0.7652], ["Sc", "8j", 0.2317, 0.1539, 0.2337], ["P", "2a", 0, 0, 0], ["Se", "2d", 0, 0.5, 0.5], ["Se", "4g", 0, 0.3339, 0], ["Se", "4h", 0, 0.1719, 0.5]]}}, "values": {"formation_energy_eV_per_atom": -1.851, "energy_above_hull_meV_per_atom": 0, "cohesive_energy_eV_per_atom": 5.2, "band_gap_eV": 0.0, "states_at_fermi_level_per_eV_per_atom": 0.48, "unenhanced_sommerfeld_coefficient_mJ_per_K2_per_mol_of_atoms": 1.12, "density_g_per_cm3": 4.75, "volume_Å3_per_atom": 20.25, "magnetic_order": "none", "dimensions_of_bonding": 3, "is_polar": false, "nearest_neighbours_Å": {"Sc–P": 2.52, "Sc–Se": 2.72}, "neighbours": {"Sc1": "1 P at 2.52 Å, 5 Se (2 at 2.74, 2 at 2.76 and 1 at 2.93 Å) and 4 Sc (2 at 3.55 and 2 at 3.59 Å) [ScPSe₅ octahedron, angles 86 to 95°]", "Sc2": "1 P at 2.53 Å, 5 Se at 2.72 to 2.89 Å and 4 Sc (2 at 3.55 and 2 at 3.59 Å) [ScPSe₅ octahedron, angles 85 to 95°]", "P": "6 Sc (2 at 2.52 and 4 at 2.53 Å)", "Se1": "6 Sc (4 at 2.72 and 2 at 2.93 Å)", "Se2": "6 Sc (4 at 2.74 and 2 at 2.75 Å)", "Se3": "6 Sc (2 at 2.72, 2 at 2.76 and 2 at 2.89 Å)"}, "lowest_mixture_of_other_formulas": [{"formula": "ScSe", "space_group": "P6_3/mmc", "share_of_atoms": 0.5, "formation_energy_eV_per_atom": -1.836, "structure_is_by_analogy": true}, {"formula": "Sc3PSe2", "space_group": "C2/m", "share_of_atoms": 0.5, "formation_energy_eV_per_atom": -1.855, "structure_is_from": "Alexandria"}], "energy_above_that_mixture_meV_per_atom": -6}, "notes_on_the_results": {"notes": ["Through its 1 P and 5 Se, each Sc shares edges with 12 Sc, and corners with 6 Sc (Sc–P/Se–Sc 171 to 180°).", "The ScSe in the mixture lies 33 meV per atom below a measured form, which is in space group Fm-3m (COD 1537916).", "The relaxed crystal is itself among the listed phases, one from Alexandria.", "No lower state came from starting with parallel spins."]}, "run_times": {"relaxation_and_ground_state": ["The learned potential PET-MAD, first guess at the structure, which DFT may not use (12 atoms): 14 s on 4 vCPUs (AMD EPYC).", "r²SCAN single point, 2 runs (12 atoms): 18 s (135 k-points, light settings) and 21 s (36 k-points, spin-polarised) on 4 vCPUs (AMD EPYC).", "r²SCAN single point, 3 runs (12 atoms): from 10 s (135 k-points, spin-polarised, light settings) to 14 s (420 k-points) on 16 vCPUs (AMD EPYC), summing to 34 s.", "r²SCAN relaxation (12 atoms, 180 k-points, 5 steps): 16 s on 16 vCPUs (AMD EPYC).", "r²SCAN single point with band energies (12 atoms, 192 k-points, bands at 269 k-points): 22 s on 16 vCPUs (AMD EPYC).", "Together these used 23 vCPU-minutes."]}}